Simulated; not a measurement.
{"formula": "ScIn(AsO4)2", "space_group": "I-4m2", "property": "orbital make-up of the electronic states", "method": {"name": "r²SCAN, with Löwdin's projections of the states", "program": "our DFT code", "known_error": "In our tests on 61 crystals, our DFT code and VASP agreed within 0.05 eV on a centre and 1 point on a share nine times in ten, but another choice of orbitals often changes a share by 10 to 60% of itself, and typically moves a centre by 0.1 eV, or by 0.3 for an early metal's d and 0.7 for a metal's p."}, "notes": ["Our DFT code projects the states on free atoms' orbitals, made orthogonal by Löwdin's method, and our own script averages over energy, so counts and shares are approximate.", "A shell's centre is the mean energy of the middle 80% of its filled states, over all its element's atoms, and its marks are the means around their 10% and 90% points. Its count includes its share of the bonds, so a formally empty shell has one too.", "What a shell has below the lowest energy that is counted, as in the 2s bands of N, O and F, is left out, so its count can be short.", "Energies are from the valence-band top, and states are counted down to −12 eV, or −17 for In 5s and As 4s. A shell may have gaps between its marks, so its centre is a mean and needn't be a level. Weight in a distant band can pull a mark far out, and the centre too.", "The shares of the highest filled and the lowest empty state are means over any states that are degenerate with them. Those within 0.3 eV can differ, since a flatter band nearby can outweigh that state.", "The rest of the states lies in shells that aren't named, such as most elements' outer s, or in no orbital, as between the atoms. Most metals' empty p shells aren't projected on, so their neighbours' counts and shares take in part of that weight.", "The d shell of Sc is wide enough to take in part of the neighbours' states, so its weight in the filled states can be too high.", "These states are calculated without spin–orbit coupling, which would split In 5p.", "The remaining notes are on the crystal's structure and ground state.", "The gap in r²SCAN is typically 20 to 30% too narrow, by our tests."], "values": {"filled_shells": {"Sc 3d": {"electrons_per_atom": 1.1, "centre_eV": -2.57, "lower_mark_eV": -5.6, "upper_mark_eV": -0.8}, "In 5s": {"electrons_per_atom": 0.5, "centre_eV": -5.28, "lower_mark_eV": -8.5, "upper_mark_eV": -2.4}, "In 5p": {"electrons_per_atom": 0.7, "centre_eV": -3.69, "lower_mark_eV": -6.8, "upper_mark_eV": -1.4}, "As 4s": {"electrons_per_atom": 0.5, "centre_eV": -8.17, "lower_mark_eV": -8.9, "upper_mark_eV": -6.5}, "As 4p": {"electrons_per_atom": 1.2, "centre_eV": -4.44, "lower_mark_eV": -5.6, "upper_mark_eV": -2.6}, "O 2p": {"electrons_per_atom": 4.9, "centre_eV": -2.14, "lower_mark_eV": -5.6, "upper_mark_eV": -0.4}}, "shares_within_0.3_eV_of_the_valence_band_top_percent": {"O 2p": 98, "Sc 3d": 1, "the rest": 1}, "shares_within_0.3_eV_of_the_conduction_band_bottom_percent": {"In 5s": 29, "As 4s": 19, "O 2p": 17, "In 5p": 1, "the rest": 34}, "shares_of_the_highest_filled_state_percent": {"O 2p": 99, "the rest": 1}, "shares_of_the_lowest_empty_state_percent": {"In 5s": 29, "As 4s": 20, "O 2p": 15, "the rest": 37}}, "structure": {"cell": {"a": 6.783, "c": 6.158}, "sites": [["Sc", "2a", 0, 0, 0], ["In", "2c", 0, 0.5, 0.25], ["As", "2b", 0, 0, 0.5], ["As", "2d", 0, 0.5, 0.75], ["O", "8i", 0.1831, 0, 0.6855], ["O", "8i", 0.3123, 0, 0.0701]], "relaxed_in": "r²SCAN", "starting_structure": "a calculated one from the Alexandria database"}, "ground_state": {"method": "r²SCAN", "program": "our DFT code", "energy_above_hull_meV_per_atom": 15, "magnetic_order": "none"}, "run_times": {"this_property": ["Our DFT code, r²SCAN single point with density of states (12 atoms, 6×6×6 k-mesh, 12×12×12 k-mesh for the density of states): 15 s on 16 vCPUs (AMD EPYC)."]}}